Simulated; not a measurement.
{"formula": "Sr6GeO8", "space_group": "Fm-3m", "property": "refractive index and optical absorption", "method": {"name": "r²SCAN by independent particles, moved to HSE06's gap, without excitons, local fields, phonons or spin–orbit coupling", "program": "dft", "known_error": "In our tests on 54 crystals with direct gaps over 1.2 eV, it missed the refractive index measured below the gap by 3% on average, while Abbe numbers were about a quarter too high, and absorption near the edge was often only half the measured."}, "notes": ["The onsets share the error of HSE06's gap. In our tests on 31 oxides and halides of Zn, Cd, Ga, In, Ge, Sn or Sb, HSE06's gap was nearly always narrower than the measured one, by 0.55 eV on average.", "The remaining notes are on the crystal's structure and ground state.", "The gap in r²SCAN is typically 20 to 30% too narrow, by our tests."], "structure": {"cell": {"a": 10.017}, "sites": [["Sr", "24d", 0, 0.25, 0.25], ["Ge", "4a", 0, 0, 0], ["O", "8c", 0.25, 0.25, 0.25], ["O", "24e", 0.1994, 0, 0]], "relaxed_in": "r²SCAN", "starting_structure": "a guess, made by putting other elements into a structure that a learned potential had relaxed, and scaling its cell"}, "values": {"refractive_index_at_long_wavelengths": 1.81, "electronic_permittivity": 3.26, "refractive_index_at_589_nm": 1.84, "abbe_number": 27, "onset_of_direct_absorption_at_1_per_μm_eV": 3.36, "onset_above_band_gap_eV": 0.18, "onset_of_direct_absorption_at_10_per_μm_eV": 5.54, "direct_absorption_at_589_nm_per_μm": 0, "efficiency_of_an_ideal_solar_cell_0.5_μm_thick_by_direct_absorption_percent": 1.8}, "ground_state": {"method": "r²SCAN", "program": "dft", "energy_above_hull_meV_per_atom": 143, "magnetic_order": "none"}, "notes_on_the_results": {"notes": ["Every transition is moved up by 1.06 eV, which makes the least direct gap 3.34 eV, as in HSE06. The band gap in HSE06 is 3.18 eV, and without phonons nothing is absorbed between the two.", "The transition across r²SCAN's least direct gap, at Γ, is allowed: its Kane energy 2|p|²/m is 2.15 eV, as a mean over polarisations. That is summed over the 3 transitions within about 0.03 eV of the lowest.", "Up to 10 eV, the mean ε₂, smoothed, has a peak of 1.7 at 6.3 eV.", "Sunlight (AM1.5G) offers 1.1 mA/cm² above the band gap of 3.18 eV, of which a film 500 nm thick on a mirror, with no reflection at its front, absorbs 0.7 by direct transitions. With only the radiative loss of a perfect absorber with that gap, a film's efficiency would be 1.8%."]}, "run_times": {"this_property": ["HSE06 single point (15 atoms, 4×4×4 k-mesh): 15 s on 16 vCPUs (AMD EPYC).", "r²SCAN single point with independent-particle optics, 2 runs (15 atoms, 4×4×4 k-mesh): 9 s (1 k-point for the optics, 53 empty bands) and 55 s (82 empty bands) on 4 vCPUs (AMD EPYC).", "Together these used 8.3 vCPU-minutes."]}}